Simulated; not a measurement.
{"material": "YAg on Ge(001)", "family": "metallic compounds on silicon and germanium", "design": {"semiconductor": "Ge", "face": "(001)", "contact": "YAg"}, "name": "YAg on Ge(001)", "semiconductor": "Ge", "semiconductor_face": "(001)", "contact": "YAg", "contact_structure": "relaxed from COD 1509564", "contact_space_group": "Pm-3m", "spin": "none, so any magnetic order is left out", "terminating_element": null, "segregated_element": null, "method": "Periodic cells of alternating semiconductor and contact, each with two interfaces and its own orientation of the contact, which takes the strain. The learned potential PET-MAD chose each cell's endings and arrangement. Our DFT code then relaxed all but the semiconductor's middle in r²SCAN (PAW, 480 eV). A barrier joins r²SCAN's Fermi level to the bulk's HSE06 band edges through the electrostatic potential in that middle, with spin–orbit coupling in the valence edge. It and the interface energy are means of the cell's two interfaces. The interface energy is against the bulk semiconductor and the strained contact, whose strain energy is the learned potential's, at the chemical potentials given, which are in the middle of any range that is left free, and against the pure element for any added atoms. That with no reservoir has each cell at the potentials that favour it least, of those that the two crystals allow. A relaxation has settled once its forces are under 0.12 eV/Å and the next step promises under 0.03 eV, or once they are under 0.35 eV/Å and two steps have gained under 0.03 eV.", "check_against_measurements": {"summary": "This method failed its comparison with measurements on such contacts. Against published barriers of 12 compound contacts on Si and Ge, half of them sputtered nitrides and most with one reading, it was 0.30 eV off (root mean square). The difference between two contacts was 0.36 eV off, which is worse than the 0.26 eV of predicting none, and had the right sign in only 7 of 18 pairs that differ by 0.2 eV or more. Three of the nitrides, including the worst miss, had an amorphous layer at the interface, which the calculation lacks, but it fails without them too. SiGe and interface energies are unchecked. So these values are this method's, and aren't known to be a real contact's.", "properties": {}}, "known_limit": "In the comparison with measurements, six of the seven contacts on Ge whose electron barriers were calculated under 0.35 eV measure 0.49 to 0.60 eV. So a low calculated electron barrier on Ge, or a high one for holes, is probably not a real contact's.", "notes": ["every interface is clean and at 0 K; the search lets the outer 3 to 4 Å of each crystal mix, which for a reactive metal can take up most or all of the contact, as that may be only 11 Å thick", "the search is short and can miss the lowest arrangement, and the barriers have no image lowering or band bending", "the k-mesh is shifted to leave out the zone's centre, so states at a band's very edge aren't sampled; a negative barrier means that the Fermi level lies in the band, and its size is rough", "VASP supplied the band edges' small steps from the k-mesh to the true extrema, and the spin–orbit shift"], "caution": "Some of these results are doubtful; see the notes after them.", "electron_barrier_eV": 0.4, "hole_barrier_eV": 0.25, "hse06_band_gap_eV": 0.65, "interface_energy_J_per_m2": -1.32, "interface_energy_with_no_reservoir_J_per_m2": -0.94, "values_are": "means over the cells", "cells_without_a_result": 0, "barrier_standard_error_eV": 0.14, "barrier_standard_error_is": "from the 0.14 eV by which such a contact's cells usually scatter", "chemical_potentials_against_the_elements_eV": {"Ge": 0.0, "Y": -0.34, "Ag": -0.34}, "cells": [{"contact_face": "(100)", "contact_strains_percent": [-0.9, -0.9], "area_angstrom2": 64.4, "formula": "Ag15Ge74Y24", "electron_barrier_eV": 0.4, "hole_barrier_eV": 0.25, "interface_energy_J_per_m2": -1.32, "rough_electron_barriers_at_the_semiconductors_upper_and_lower_faces_from_the_field_in_its_middle_eV": [0.27, 0.54], "k_mesh": [4, 4, 1], "largest_force_eV_per_angstrom": 0.11, "relaxation_settled": true, "thickest_mixed_layer_angstrom": 5.6, "contact_atoms": 39, "contact_atoms_over_3.6_angstrom_from_the_semiconductors": 9, "structure_from_the_learned_potential": {"lattice_angstrom": [[8.027, 0.0, 0.0], [0.0, 8.027, 0.0], [-0.484, 2.009, 40.827]], "species": ["Ag", "Ag", "Ge", "Ag", "Ag", "Ag", "Y", "Y", "Ge", "Y", "Ge", "Y", "Ge", "Ge", "Ge", "Ge", "Y", "Y", "Y", "Ge", "Ge", "Ge", "Ge", "Ge", "Ge", "Ge", "Ge", "Ge", "Ge", "Ge", "Ge", "Ge", "Ge", "Ge", "Ge", "Ge", "Ge", "Ge", "Ge", "Ge", "Ge", "Ge", "Ge", "Ge", "Ge", "Ge", "Ge", "Ge", "Ge", "Ge", "Ge", "Ge", "Ge", "Ge", "Ge", "Ge", "Ge", "Ge", "Ge", "Ge", "Ge", "Ge", "Ge", "Ge", "Ge", "Ge", "Ge", "Ge", "Ge", "Ge", "Ge", "Ge", "Ge", "Ge", "Ge", "Ge", "Ge", "Ge", "Ge", "Y", "Y", "Ge", "Ge", "Y", "Ge", "Ge", "Ge", "Ge", "Y", "Y", "Y", "Y", "Ge", "Ag", "Ag", "Ag", "Ag", "Ag", "Y", "Y", "Y", "Y", "Y", "Ag", "Ag", "Ag", "Ag", "Ag", "Y", "Y", "Y", "Y", "Y"], "cartesian_positions_angstrom": [[7.865, 6.018, -16.766], [2.87, 7.078, -16.709], [5.82, 1.01, -16.53], [3.929, 4.358, -16.565], [1.29, 2.999, -16.39], [0.936, 0.388, -15.457], [5.332, 6.716, -14.874], [3.548, 1.684, -14.608], [7.312, 4.48, -14.747], [2.175, 5.019, -14.14], [5.05, 4.043, -13.707], [7.05, 1.741, -13.679], [7.991, 6.806, -13.758], [1.659, 2.666, -12.584], [4.703, 0.075, -12.292], [3.847, 5.739, -11.775], [1.722, -0.084, -11.739], [6.842, 5.551, -11.442], [4.469, 2.812, -11.036], [7.716, 2.66, -10.791], [6.64, 0.398, -10.7], [1.687, 5.778, -10.021], [1.904, 2.08, -9.746], [6.063, 4.621, -8.675], [6.059, 7.344, -8.508], [1.924, 7.879, -8.544], [2.034, 4.066, -8.35], [4.012, 7.995, -7.21], [7.944, 4.06, -7.097], [7.982, 7.956, -7.075], [4.141, 4.103, -7.126], [4.005, 6.067, -5.663], [4.053, 2.015, -5.753], [0.011, 6.004, -5.622], [-0.036, 2.003, -5.712], [6.02, 2.007, -4.257], [6.02, 6.02, -4.257], [2.007, 2.007, -4.257], [2.007, 6.02, -4.257], [6.02, 4.013, -2.838], [6.02, 8.027, -2.838], [2.007, 4.013, -2.838], [2.007, 8.027, -2.838], [0.0, 0.0, -1.419], [0.0, 4.013, -1.419], [4.013, 0.0, -1.419], [4.013, 4.013, -1.419], [0.0, 2.007, 0.0], [0.0, 6.02, 0.0], [4.013, 2.007, 0.0], [4.013, 6.02, 0.0], [2.007, 6.02, 1.419], [2.007, 2.007, 1.419], [6.02, 6.02, 1.419], [6.02, 2.007, 1.419], [2.007, 8.027, 2.838], [2.007, 4.013, 2.838], [6.02, 8.027, 2.838], [6.02, 4.013, 2.838], [4.013, 4.013, 4.257], [4.013, 0.0, 4.257], [8.027, 4.013, 4.257], [8.027, 0.0, 4.257], [4.019, 6.018, 5.635], [3.989, 2.007, 5.751], [8.042, 6.018, 5.623], [8.026, 2.008, 5.744], [2.008, 6.013, 7.022], [6.042, 6.018, 6.995], [6.008, 2.03, 7.201], [1.983, 1.992, 7.269], [6.061, 7.944, 8.508], [1.953, 7.892, 8.604], [1.936, 4.12, 8.596], [5.994, 4.12, 8.559], [4.066, 7.299, 9.82], [3.938, 4.636, 9.929], [7.971, 7.421, 10.014], [-0.007, 4.624, 10.058], [6.994, 1.924, 11.577], [5.909, 5.487, 11.88], [4.108, 2.832, 11.946], [4.38, 0.171, 12.101], [1.415, 7.302, 12.587], [1.842, 2.245, 12.792], [0.624, 4.448, 12.992], [6.62, 7.82, 13.51], [5.494, 3.427, 14.013], [2.856, 4.476, 14.83], [4.137, 0.824, 14.874], [8.04, 1.897, 15.024], [7.051, 5.629, 15.246], [1.692, 7.251, 15.506], [5.413, 3.088, 16.833], [4.109, 6.314, 16.994], [2.268, 1.754, 17.095], [0.672, 4.267, 17.198], [6.562, 0.04, 16.937], [3.114, 3.954, 18.844], [7.698, 2.173, 18.875], [4.536, 0.7, 18.877], [1.369, 7.085, 18.395], [6.283, 5.509, 18.913], [5.395, 3.221, 20.686], [2.127, 1.552, 20.583], [7.017, -0.183, 20.733], [4.002, 6.188, 20.762], [0.648, 4.626, 20.524], [2.949, 3.812, 22.572], [7.773, 2.439, 22.482], [4.685, 0.696, 22.375], [1.46, 7.039, 22.146], [6.152, 5.512, 22.979]]}, "structure_relaxed_in_r2scan": {"lattice_angstrom": [[8.027, 0.0, 0.0], [0.0, 8.027, 0.0], [-0.498, 2.035, 40.824]], "species": ["Ag", "Ag", "Ge", "Ag", "Ag", "Ag", "Y", "Y", "Ge", "Y", "Ge", "Y", "Ge", "Ge", "Ge", "Ge", "Y", "Y", "Y", "Ge", "Ge", "Ge", "Ge", "Ge", "Ge", "Ge", "Ge", "Ge", "Ge", "Ge", "Ge", "Ge", "Ge", "Ge", "Ge", "Ge", "Ge", "Ge", "Ge", "Ge", "Ge", "Ge", "Ge", "Ge", "Ge", "Ge", "Ge", "Ge", "Ge", "Ge", "Ge", "Ge", "Ge", "Ge", "Ge", "Ge", "Ge", "Ge", "Ge", "Ge", "Ge", "Ge", "Ge", "Ge", "Ge", "Ge", "Ge", "Ge", "Ge", "Ge", "Ge", "Ge", "Ge", "Ge", "Ge", "Ge", "Ge", "Ge", "Ge", "Y", "Y", "Ge", "Ge", "Y", "Ge", "Ge", "Ge", "Ge", "Y", "Y", "Y", "Y", "Ge", "Ag", "Ag", "Ag", "Ag", "Ag", "Y", "Y", "Y", "Y", "Y", "Ag", "Ag", "Ag", "Ag", "Ag", "Y", "Y", "Y", "Y", "Y"], "cartesian_positions_angstrom": [[7.904, 6.003, -16.78], [2.842, 7.06, -16.724], [5.853, 0.944, -16.547], [3.875, 4.364, -16.566], [1.318, 3.005, -16.404], [0.95, 0.418, -15.461], [5.343, 6.665, -14.868], [3.605, 1.662, -14.642], [7.373, 4.417, -14.797], [2.215, 4.986, -14.111], [5.139, 3.976, -13.745], [7.02, 1.662, -13.663], [8.026, 6.767, -13.803], [1.625, 2.622, -12.668], [4.675, 0.064, -12.292], [3.815, 5.774, -11.723], [1.707, -0.076, -11.731], [6.833, 5.554, -11.488], [4.475, 2.835, -10.993], [7.735, 2.662, -10.821], [6.627, 0.408, -10.728], [1.687, 5.81, -10.003], [1.909, 2.074, -9.74], [6.024, 4.65, -8.695], [6.04, 7.37, -8.522], [1.914, 7.891, -8.517], [2.024, 4.078, -8.332], [4.01, 8.0, -7.196], [7.907, 4.064, -7.114], [7.963, 7.97, -7.079], [4.138, 4.096, -7.103], [4.007, 6.066, -5.657], [4.048, 2.009, -5.741], [0.006, 6.007, -5.631], [-0.037, 2.013, -5.712], [6.02, 2.007, -4.257], [6.02, 6.02, -4.257], [2.007, 2.007, -4.257], [2.007, 6.02, -4.257], [6.02, 4.013, -2.838], [6.02, 8.027, -2.838], [2.007, 4.013, -2.838], [2.007, 8.027, -2.838], [0.0, 0.0, -1.419], [0.0, 4.013, -1.419], [4.013, 0.0, -1.419], [4.013, 4.013, -1.419], [0.0, 2.007, 0.0], [0.0, 6.02, 0.0], [4.013, 2.007, 0.0], [4.013, 6.02, 0.0], [2.007, 6.02, 1.419], [2.007, 2.007, 1.419], [6.02, 6.02, 1.419], [6.02, 2.007, 1.419], [2.007, 8.027, 2.838], [2.007, 4.013, 2.838], [6.02, 8.027, 2.838], [6.02, 4.013, 2.838], [4.013, 4.013, 4.257], [4.013, 0.0, 4.257], [8.027, 4.013, 4.257], [8.027, 0.0, 4.257], [4.009, 6.022, 5.627], [3.994, 2.005, 5.754], [8.037, 6.018, 5.631], [8.031, 2.014, 5.741], [2.011, 6.015, 7.023], [6.022, 6.038, 6.987], [6.018, 2.04, 7.198], [1.988, 1.992, 7.257], [6.065, 7.95, 8.518], [1.971, 7.893, 8.598], [1.954, 4.117, 8.579], [5.955, 4.155, 8.543], [4.078, 7.298, 9.837], [3.925, 4.674, 9.96], [7.994, 7.366, 9.989], [-0.03, 4.633, 9.975], [7.01, 1.878, 11.583], [5.974, 5.439, 11.887], [4.187, 2.788, 11.958], [4.399, 0.126, 12.141], [1.437, 7.257, 12.586], [1.894, 2.263, 12.77], [0.614, 4.41, 13.065], [6.617, 7.813, 13.522], [5.508, 3.398, 14.07], [2.864, 4.418, 14.868], [4.116, 0.809, 14.897], [8.062, 1.88, 14.996], [7.02, 5.606, 15.241], [1.648, 7.224, 15.491], [5.347, 3.068, 16.849], [4.138, 6.296, 16.988], [2.3, 1.837, 17.103], [0.661, 4.275, 17.184], [6.539, 0.068, 16.919], [3.095, 4.009, 18.847], [7.692, 2.186, 18.85], [4.525, 0.7, 18.869], [1.379, 7.134, 18.348], [6.302, 5.536, 18.876], [5.391, 3.263, 20.711], [2.128, 1.604, 20.556], [6.985, -0.207, 20.719], [4.086, 6.165, 20.787], [0.631, 4.603, 20.529], [2.936, 3.814, 22.572], [7.776, 2.426, 22.456], [4.689, 0.679, 22.389], [1.485, 7.042, 22.085], [6.122, 5.525, 23.096]]}}], "notes_on_the_results": {"notes": ["at electron barriers under 0.28 eV the Fermi level is inside r²SCAN's own conduction band, whose electrons may hold the barrier up", "in its cell the two crystals have mixed, so the interface isn't abrupt: the barrier there is that of the mixed layer found, and not of the contact's own crystal and face, and the interface energy includes the heat of that reaction, as far as this thin cell and short search let it go", "the search could add or remove atoms at the chemical potentials given, as if from a reservoir, and the interface energy includes what that gained; had the two crystals been their only source, with pure elements left over, the same cells would give −0.94 J/m², or less if those elements reacted in turn"]}, "run_times": ["structure search with the learned potential PET-MAD (113 atoms): 526 s on 16 vCPUs (AMD EPYC).", "r²SCAN relaxation in our DFT code (113 atoms): 92 s on 16 vCPUs (AMD EPYC).", "r²SCAN single point in our DFT code (113 atoms): 1,110 s on 16 vCPUs (AMD EPYC)."]}